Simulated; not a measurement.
{"formula": "C13H9AgN4O3", "space_group": "Cc", "property": "orbital make-up of the electronic states", "method": {"name": "r²SCAN+rVV10, with Löwdin's projections of the states", "program": "our DFT code", "known_error": "In our tests on 61 crystals, our DFT code and VASP agreed within 0.05 eV on a centre and 1 point on a share nine times in ten, but another choice of orbitals often changes a share by 10 to 60% of itself, and typically moves a centre by 0.1 eV, or by 0.3 for an early metal's d and 0.7 for a metal's p."}, "notes": ["Our DFT code projects the states on free atoms' orbitals, made orthogonal by Löwdin's method, and our own script averages over energy, so counts and shares are approximate.", "A shell's centre is the mean energy of the middle 80% of its filled states, over all its element's atoms, and its marks are the means around their 10% and 90% points. Its count includes its share of the bonds, so a formally empty shell has one too.", "What a shell has below the lowest energy that is counted, as in the 2s bands of N, O and F, is left out, so its count can be short.", "Energies are from the valence-band top, and states are counted down to −12 eV. A shell may have gaps between its marks, so its centre is a mean and needn't be a level. Weight in a distant band can pull a mark far out, and the centre too.", "The shares of the highest filled and the lowest empty state are means over any states that are degenerate with them. Those within 0.3 eV can differ, since a flatter band nearby can outweigh that state.", "The rest of the states lies in shells that aren't named, such as most elements' outer s, or in no orbital, as between the atoms. Most metals' empty p shells aren't projected on, so their neighbours' counts and shares take in part of that weight.", "The remaining notes are on the crystal's structure and ground state.", "r²SCAN+rVV10 puts Cu's and Ag's filled d levels too high, so such a compound's gap is typically 0.6 to 1.1 eV too narrow, and can close."], "caution": "The crystal's structure or ground state is in some doubt; see the notes after the results.", "values": {"filled_shells": {"Ag 4d": {"electrons_per_atom": 9.8, "centre_eV": -1.77, "lower_mark_eV": -3.5, "upper_mark_eV": -0.5}, "C 2p": {"electrons_per_atom": 2.7, "centre_eV": -5.33, "lower_mark_eV": -9.7, "upper_mark_eV": -1.5}, "O 2p": {"electrons_per_atom": 4.5, "centre_eV": -3.32, "lower_mark_eV": -8.4, "upper_mark_eV": -0.6}, "N 2p": {"electrons_per_atom": 3.0, "centre_eV": -5.37, "lower_mark_eV": -9.3, "upper_mark_eV": -1.5}, "H 1s": {"electrons_per_atom": 0.7, "centre_eV": -6.19, "lower_mark_eV": -10.0, "upper_mark_eV": -3.6}}, "shares_within_0.3_eV_of_the_valence_band_top_percent": {"O 2p": 51, "Ag 4d": 28, "N 2p": 11, "C 2p": 6, "H 1s": 1, "the rest": 4}, "shares_within_0.3_eV_of_the_conduction_band_bottom_percent": {"C 2p": 51, "N 2p": 42, "Ag 4d": 3, "O 2p": 1, "the rest": 3}, "shares_of_the_highest_filled_state_percent": {"O 2p": 42, "Ag 4d": 31, "N 2p": 13, "C 2p": 7, "H 1s": 1, "the rest": 6}, "shares_of_the_lowest_empty_state_percent": {"C 2p": 49, "N 2p": 42, "Ag 4d": 4, "O 2p": 1, "the rest": 4}}, "structure": {"cell": {"a": 13.882, "b": 12.588, "c": 6.883, "beta": 103.44}, "sites": [["Ag", "4a", 0.0007, 0.1819, 0.0146], ["C", "4a", 0.0655, 0.0633, 0.6009], ["C", "4a", 0.1273, 0.1512, 0.6168], ["C", "4a", 0.135, 0.4221, 0.9978], ["C", "4a", 0.1658, 0.4742, 0.519], ["C", "4a", 0.1972, 0.0526, 0.139], ["C", "4a", 0.1992, 0.3405, 0.0894], ["C", "4a", 0.2281, 0.1345, 0.6415], ["C", "4a", 0.2311, 0.1636, 0.1562], ["C", "4a", 0.2615, 0.4487, 0.6303], ["C", "4a", 0.264, 0.0312, 0.6521], ["C", "4a", 0.2963, 0.3667, 0.202], ["C", "4a", 0.327, 0.1898, 0.27], ["C", "4a", 0.326, 0.4735, 0.22], ["O", "4a", 0.4138, 0.2821, 0.868], ["O", "4a", 0.4452, 0.1247, 0.999], ["O", "4a", 0.4785, 0.1603, 0.7131], ["N", "4a", 0.0989, 0.0364, 0.1118], ["N", "4a", 0.1682, 0.2381, 0.0718], ["N", "4a", 0.3578, 0.2885, 0.2962], ["N", "4a", 0.4455, 0.1891, 0.8622], ["H", "4a", 0.0618, 0.4011, 0.9112], ["H", "4a", 0.0962, 0.2303, 0.6124], ["H", "4a", 0.1158, 0.4127, 0.4463], ["H", "4a", 0.2785, 0.2009, 0.6531], ["H", "4a", 0.286, 0.3669, 0.6475], ["H", "4a", 0.3422, 0.0162, 0.6669], ["H", "4a", 0.376, 0.1285, 0.3475], ["H", "4a", 0.3995, 0.493, 0.3075], ["H", "4a", 0.4863, 0.4258, 0.0788]], "relaxed_in": "r²SCAN+rVV10", "starting_structure": "a measured one from the Crystallography Open Database"}, "ground_state": {"method": "r²SCAN+rVV10", "program": "our DFT code", "energy_above_hull_meV_per_atom": 376, "magnetic_order": "none"}, "notes_on_the_results": {"notes": ["The remaining notes are on the crystal's structure and ground state.", "The crystal's relaxation moved far from the starting structure.", "Its volume ends 9% smaller than in the measured structure from which it began. The calculation leaves out thermal and zero-point expansion."]}, "run_times": {"this_property": ["Our DFT code, r²SCAN+rVV10 single point with density of states (60 atoms, 36 k-points, 324-point k-mesh for the density of states): 4.7 min on 16 vCPUs (AMD EPYC)."]}}